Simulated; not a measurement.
{"formula": "Rb3Am(PO4)2", "space_group": "P-3m1", "property": "altermagnetism and spin splitting", "method": {"name": "r²SCAN", "program": "dft", "known_error": "Its classing of a given order agreed with a second analysis for all 137 antiferromagnets in our tests, so it is as sure as the calculated order and structure."}, "notes": ["These values belong to the calculated collinear order, which may well not be the real one, and another order would have others.", "The values leave out spin–orbit coupling.", "The remaining notes are on the crystal's structure and ground state.", "Nearly all the compounds of Am from which the hull is built are copies of like elements' compounds, so a missing competing phase is likelier than usual.", "A partly filled 5f shell has several states in r²SCAN, and a calculation can end in one that is up to 0.1 eV per atom above the lowest, with another gap and another ranking of the magnetic orders. In our tests against measurement, r²SCAN bound trivalent americium too weakly, by about 0.8 eV for each Am atom, and tetravalent by 0.4. So it can make americium divalent where it really isn't.", "The moments on americium are the spins alone, without the orbital moment. In trivalent americium, the usual kind, the orbital moment cancels the spin, so americium may really have no moment.", "r²SCAN puts the filled 5f levels of americium too high and the empty ones too low, so the real gap may be much wider than r²SCAN's, as it was by 1.5 to 2 eV in our tests of three dioxides.", "With spin–orbit coupling a gap in r²SCAN is usually too narrow, so it needn't be nearer the real one than the gap without.", "r²SCAN can choose the wrong magnetic order, or give one to a crystal that really has none."], "caution": "The crystal's structure or ground state is in some doubt; see the notes after the results.", "structure": {"cell": {"a": 5.843, "c": 7.995}, "sites": [["Rb", "1a", 0, 0, 0], ["Rb", "2d", "1/3", "2/3", 0.2634], ["Am", "1b", 0, 0, 0.5], ["P", "2d", "1/3", "2/3", 0.7362], ["O", "2d", "1/3", "2/3", 0.9249], ["O", "6i", 0.1893, 0.8107, 0.6674]], "relaxed_in": "r²SCAN", "starting_structure": "a guess, made by putting other elements into another crystal's structure, with its cell estimated from like compounds, by learned potentials and a fit to DFT's volumes"}, "values": {"is_altermagnet": false, "largest_spin_moment_within_a_sphere_μB": 5.44}, "ground_state": {"method": "r²SCAN", "program": "dft", "energy_above_hull_meV_per_atom": 0, "magnetic_order": "antiferromagnetic", "kind_of_order_is_decided_in_this_method": false}, "notes_on_the_results": {"notes": ["In the calculated order, spins are opposed in 2/3 of the Am–Am pairs at 5.84 Å and in none at 8.00 Å. The real crystal's pattern can be another.", "It isn't an altermagnet, since a translation takes one spin's atoms to the other's, which makes the two spins' bands the same at every k-point. None of the orders that were searched is one.", "The remaining notes are on the crystal's structure and ground state.", "The magnetic order is undecided, since the lowest states are too close to rank with confidence.", "The gap depends on the order: in r²SCAN and on the same k-points, another state, with a net moment of 6.0 μB per formula unit, has a gap that is 0.09 eV narrower."]}}